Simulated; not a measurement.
{"formula": "CuGaSe2", "space_group": "I-42d", "property": "the electronic and static permittivities, Born charges and optical vibrations at Γ", "method": {"name": "the dielectric response, starting from the crystal as relaxed in HSEsol", "program": "our DFT code", "as_run": ["Our DFT code calculated the response to a field and the vibrations at Γ by perturbation theory in HSEsol, for the relaxed crystal. The force constants come from a coarser k-mesh than usual, and are corrected by the change that r²SCAN shows between the two."], "in_general": "Perturbation theory gives the electronic permittivity and, except in most magnets, the Born charges. Where it can't take the ground state's functional, another stands in. Harmonic vibrations give the ions' part. Against measurements, r²SCAN's electronic permittivity was typically 5% off (HSE06's 2%), at worst 31% high or 66% low, and the top frequency 3%. Across 120 crystals, r²SCAN's static permittivity was typically 4% off below 20, and 21% above. Our DFT code gives the electrons' response and force constants. A repeat uses VASP. Our own scripts take slopes where runs give only forces or Berry phases, impose symmetry and sum rules, find the modes, and apply Gonze and Lee's formulas."}, "notes": ["Our DFT code calculated the response to a field and the vibrations at Γ by perturbation theory in HSEsol, for the relaxed crystal. The force constants come from a coarser k-mesh than usual, and are corrected by the change that r²SCAN shows between the two."], "caution": "Some of these results are doubtful; see the notes after them.", "structure": {"cell": {"a": 5.576, "c": 10.998}, "sites": [["Cu", "4a", 0, 0, 0], ["Ga", "4b", 0, 0, 0.5], ["Se", "8d", 0.2491, 0.25, 0.125]], "relaxed_in": "HSEsol", "starting_structure": "a measured one from the Crystallography Open Database"}, "values": {"electronic_permittivity": null, "static_permittivity": null, "refractive_index": null, "birefringence": null, "lowest_optical_vibration_at_Γ_in_cm⁻¹": null, "highest_vibration_at_Γ_without_the_longitudinal_shift_in_cm⁻¹": null, "highest_vibration_at_Γ_with_the_longitudinal_shift_in_cm⁻¹": null}, "notes_on_the_results": {"notes": ["This tool's values are printed only as calculated, and are too unsure to count as results. The response to a field didn't converge with the k-points of our usual mesh, and a run on a finer one gave no result.", "Electronic permittivity ε∞, with the ions held: 7.45 in the plane of a and b and 7.48 along c, with a mean of 7.46. Well below the gap and above the vibrations, the mean gives a refractive index of 2.731, and the birefringence is 0.005, with the higher index for a field along c.", "Born charges in e, as means over directions: Cu +0.87, Ga +2.66, Se −1.76 (principal values −2.47, −1.53 and −1.28).", "Static permittivity, with the ions free and the cell held: 9.37 in the plane of a and b and 10.1 along c, with a mean of 9.60. Of the 2.14 that the ions add to the mean, 0.58 comes from the vibration at 250 cm⁻¹ (kinetic energy 54% Se and 46% Ga), 0.44 from that at 253 cm⁻¹ (59% Se and 41% Ga) and 0.41 from that at 253 cm⁻¹ (60% Ga and 39% Se). The lowest vibration that adds 0.1 or more is at 197 cm⁻¹ (56% Se and 38% Cu), and adds 0.33. The polar vibrations' mean frequency, weighted by what each adds and taken over inverse squares, is 228 cm⁻¹. That leaves out those under 159 cm⁻¹, which together add only 0.10.", "Optical vibrations at Γ, without the longitudinal shift, in cm⁻¹: 66* (×2), 86*, 94, 100* (×2), 159* (×2), 182, 182, 189, 197*, 198* (×2), 211, 250* (×2), 253*, 253* (×2), 257. Those marked * are infrared-active. The lowest one's kinetic energy is 52% Cu and 39% Se, and the highest one's 55% Ga and 45% Se. With the field that a long polar wave brings, the highest frequency in any direction is 278 cm⁻¹, and that vibration's kinetic energy is 52% Se and 47% Ga."], "on_the_method": {"caveats": ["This tool's values are printed only as calculated, and are too unsure to count as results."]}}, "run_times": {"this_calculation": ["Our DFT code, HSEsol DFPT Γ-point phonons with their ground state (8 atoms, 32 k-points): 13 min on 16 vCPUs (Intel Xeon).", "Our DFT code, r²SCAN DFPT Γ-point phonons with their ground state (8 atoms, 32 k-points): 2.5 min on 4 vCPUs (Intel Xeon).", "Our DFT code, r²SCAN DFPT Γ-point phonons with their ground state (8 atoms, 245 k-points): 4.0 min on 16 vCPUs (Intel Xeon).", "Our DFT code, HSEsol single point (8 atoms, 75 k-points): 84 s on 16 vCPUs (Intel Xeon).", "Our DFT code, HSEsol DFPT permittivity and Born charges with their ground state (8 atoms, 75 k-points): 5.6 min on 32 vCPUs (AMD EPYC).", "Our DFT code, r²SCAN DFPT permittivity and Born charges with their ground state (8 atoms, 75 k-points): 3.4 min on 4 vCPUs (Intel Xeon).", "Our DFT code, r²SCAN DFPT permittivity and Born charges with their ground state, 2 runs (8 atoms): 3.2 min (245 k-points, 576-point k-mesh for the field's response in a reduced basis) and 6.9 min (864 k-points, 1,728-point k-mesh for the field's response in a reduced basis) on 16 vCPUs (AMD EPYC).", "Our DFT code, HSEsol DFPT permittivity and Born charges with their ground state, unfinished (8 atoms, 245 k-points): 10 h on 32 vCPUs (Intel Xeon).", "Together these used 331 vCPU-hours."]}}